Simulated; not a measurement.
{"formula": "Y3ScSe4", "space_group": "Cmmm", "property": "optical response and colour of a metal", "method": {"name": "r²SCAN", "program": "dft", "known_error": "In our tests on 21 metals, its reflectance near 633 nm missed the measured one by 4 percentage points in the median, but by 19 to 28 in copper, TiN and AuAl₂, and in an earlier test by 38 in VN."}, "notes": ["The spectrum is that of independent particles, without local fields or spin–orbit coupling. The free electrons' damping isn't calculated, but taken as 0.1 eV. The transitions between bands are smeared by 0.1 eV, and their lifetimes, which would smooth peaks and dips, are left out.", "A reflectance is a flat surface's at normal incidence, and the colour is that of its mirror reflection in daylight. They and ε are means over polarisations. The film is free-standing and has that mean ε, and the sunlight is AM1.5G. The sphere is far smaller than the wavelength, and a value for a range is a mean over photon energy. The dip is the lowest clear local minimum from 390 to 750 nm, and its place is only rough.", "The lowest plasmon is taken as the first energy at which ε₁ rises through zero with an ε₂ under 2, or under 5 if that zero is sharp. The strongest peak of energy loss can lie far higher."], "values": {"unscreened_plasma_energy_of_free_electrons_eV": 5.82, "polarisation_of_plasmon_and_onset": "none, as they are those of the mean ε", "lowest_plasmon_eV": 2.7, "interband_onset_eV": null, "width_of_clear_window_above_plasmon_eV": 0.0, "reflectance_percent": {"450 nm": 15, "550 nm": 52, "633 nm": 73, "650 nm": 76}, "permittivity_at_633_nm": {"ε1": -4.9, "ε2": 2.2}, "dip_in_reflectance": {"wavelength_nm": 400, "reflectance_percent": 5}, "interband_ε2": {"0.5 eV": 7.9, "0.75 eV": 3.9, "1 eV": 3.1, "1.25 eV": 2.6, "1.5 eV": 2.3, "2 eV": 1.8, "3 eV": 1.2, "5 eV": 6.4}, "plasmonic_quality_−ε1/ε2_at_633_nm": 2.2, "colour_CIELAB": {"L*": 78, "a*": 4, "b*": 49, "C*": 49}, "sunlight_absorbed_by_an_opaque_piece_percent": 31, "daylight_through_a_10_nm_film_percent": 77, "width_of_hyperbolic_range_eV": 0.0, "absorption_of_a_small_sphere_in_water_um2_per_um3": {"400 to 700 nm": 52, "700 to 1350 nm": 5.5}, "mean_interband_ε2_from_800_to_2500_nm": 3.5}, "structure": {"cell": {"a": 8.051, "b": 11.382, "c": 4.024}, "sites": [["Y", "2a", 0, 0, 0], ["Y", "4f", 0.25, 0.25, 0.5], ["Sc", "2b", 0.5, 0, 0], ["Se", "4h", 0.26, 0, 0.5], ["Se", "4i", 0, 0.2551, 0]], "relaxed_in": "r²SCAN", "starting_structure": "a calculated one from the Alexandria database"}, "ground_state": {"method": "r²SCAN", "program": "dft", "energy_above_hull_meV_per_atom": 20, "magnetic_order": "none"}, "notes_on_the_results": {"notes": ["With the transitions between bands, the lowest plasmon lies at 2.70 eV, where the mean ε₁ rises through zero and ε₂, with the free electrons' part, is 1.7. By axis, the lowest plasmons are: 2.70 eV along a, 2.69 eV along b and 2.71 eV along c.", "The mean ε₂ of the transitions between bands is already over 1 at 0.3 eV, the lowest energy that is looked at, so no onset is given. But it falls under 1 higher up. Counting only energies below 5 eV, it stays there longest from 3.16 eV, and that stretch ends at 3.74 eV. It is over 1 at the plasmon, so no clear window, in which it would stay under 1, opens there.", "At 633 nm, depending on the polarisation, it reflects 73% along a, 74% along b and 72% along c, a contrast of 3 points by the unrounded values.", "Between 0.5 and 5 eV, a small sphere of it in water absorbs with its most prominent peak at 2.10 eV, where its cross-section for each volume is 106 μm² per μm³ and ε is −3.4 + 2.0i. The sphere's plasmon needs ε₁ near −3.5 and a small ε₂.", "From 7.19 eV to 7.69 eV, ε₁ is negative for one polarisation and positive for another. But to count as hyperbolic it has to be larger in size than ε₂ in both, and no such range is 0.05 eV wide. Within that stretch it comes nearest at 7.32 eV, where ε is 0.66 + 7.6i along a, −0.74 + 7.6i along b and 0.90 + 7.0i along c."]}, "run_times": {"this_property": ["r²SCAN single point with independent-particle optics (8 atoms, 336 k-points, 168-point k-mesh for the optics, 128 bands, k·p interpolation between the k-points): 65 s on 4 vCPUs (AMD EPYC)."]}}